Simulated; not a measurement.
{"property": "core-level binding energies and their shifts (XPS)", "surface": "amorphous Si₃N₄ with 4.3 NH₂ and 4.3 NH per nm²", "species": "iPrOH (isopropanol), adsorbed whole. No atom of it is within bonding distance of the surface. It donates 1 hydrogen bond.", "structure_from": "r²SCAN+rVV10 in our DFT code relaxed it, after a search with a learned potential. It's the lowest structure found in which the adsorbate stays whole, and its reactions, which may lead lower, weren't searched for. In that functional it lies at -0.87 eV from the clean slab and the free adsorbate.", "series": ["Core levels after adsorption of water and the alcohols, ROH, on amorphous Si₃N₄ with 4.3 NH₂ and 4.3 NH per nm², changing the group R"], "slab": "The slab was cut from a glass that learned NEP potentials quenched from the melt, and that r²SCAN+rVV10 relaxed to zero stress. Its lower part is held, and the cut bonds there are capped with H. The learned PET-MAD-S 1.6 annealed both the glass and the slab's top, and r²SCAN+rVV10 then chose among several forms. Here its cell has 31 Si, 46 N, 36 H, 3 C and O in all, on 1.16 nm², which makes 0.86 of the added species per nm². This is one patch of 1.2 nm² of one glass, whose sites differ from each other and from other patches'. Its top has tetrahedra that share an edge, which may be unusually reactive. The clean face is metastable, as a rearranged form of a slab of 105 atoms lies about 2.9 eV lower in r²SCAN+rVV10.", "definition": "A binding energy is the energy that takes one electron out of that atom's core shell, with the other electrons relaxed and the nuclei held, as in the main line of an X-ray photoelectron spectrum (XPS). It counts from the clean face's vacuum level, with the substrate's own lines held where they are on the clean face, as spectra are aligned in practice. A measured spectrum counts from the sample's Fermi level, and so lies several eV lower, so it's the distances between the lines here, the substrate's included, that compare with one. A shift is this line less the other, so that a positive one is a higher binding energy. Its initial-state part is the change in the depth of the shell's Kohn–Sham level without a hole, and its final-state part is the rest, which is negative where the hole is better screened. Satellites, multiplets and vibrations are left out.", "method": "Plane-wave PAW DFT in VASP 6.6.1, in r²SCAN, HSE06 and PBEsol, all on that one structure, with a cutoff of 450 eV, real-space projectors, Gaussian smearing of 0.05 eV, the Γ point, and the Coulomb kernel cut off across the vacuum. The PAW files are Si_GW, N_GW, H, C and O. Each energy is the difference of two self-consistent total energies, with and without the hole (ΔSCF). The hole is spherical and has no spin, and the rest of the core is frozen. The runs have no spin. The electron leaves the slab. Our own classical correction turns the thin slab, with a hole in every cell, into a thick solid with one hole. It treats the hole as a charge in a layered dielectric (after Komsa and Pasquarello, Phys. Rev. Lett. 110, 095505, 2013), whose permittivity is the slab's own answer to a field in r²SCAN. With a hole the bands' fillings are held, with few or no empty bands, so VASP's warnings of too few bands and of their order are expected. The energy is minimised until a step gains under 3 meV, or for at most 16 steps (twice, if those still gain over 30), in PBEsol from the ground state's orbitals, and then in each other functional from the last one's. That aims at the state which grows out of the ground state, though where the hole pulls an empty level down, electrons can drift into it. Charges are Bader's, from critic2, and count the hole's own. They're only a rough guide to a shift, since a hole makes its atom's basin swell, and the border between two atoms of one element moves easily. So a species' gain of Bader electrons overstates what the hole draws from the slab, most of all where its atom is bonded to the surface. A bond here is a distance within about 0.4 Å of the sum of two covalent radii.", "scale": "The calculation gives only differences, so each functional is made to match one measured line of each element, which no shift depends on: O 1s at 539.9 eV in H2O gas (as given by Ozaki et al., 2016); C 1s at 290.84 eV in CH4 gas (as given by Wang and Chong, 2025); N 1s at 405.52 eV in NH3 gas (as given by Jana and Herbert, 2023); Si 2p3/2 at 107.1 eV in SiH4 gas (our estimate from the 107.3 eV that Ozaki et al., 2016 give for Si 2p, which we take for the doublet's centre).", "known_errors": "Our lab check was on OH, water and small molecules on oxides, half of them on TiO₂. r²SCAN missed 14 measured shifts between two lines of one element in one sample by 0.30 eV on average, or 11% of their mean size (HSE06 by 0.31 eV and PBEsol by 0.29 eV), and by 1.1 at most, and had the right sign in 14 of the 14 of 0.2 eV or more. It missed 4 distances between lines of unlike elements by 0.34 eV on average, or 0.16% (HSE06 by 0.26 eV and PBEsol by 0.53 eV), and by 0.5 at most. That met our own marks. It had no case like this one, with such a species on this sort of substrate, so these values' errors may be larger. On the molecules by which we chose the PAW files, r²SCAN's shifts differed on average from those of all-electron PySCF, whose whole core relaxes, by 0.03 eV for O (2%; 8 molecules; 0.05 eV in the final-state part alone), 0.05 eV for C (1%; 10 molecules; 0.03 eV in the final-state part alone), 0.04 eV for N (1%; 8 molecules; 0.02 eV in the final-state part alone) and 0.18 eV for Si (7%; 6 molecules; 0.11 eV in the final-state part alone). In tests on a few insulators and semiconductors, a line moved by 0.03 eV on average and 0.16 at most with the holes twice as far apart, at the same coverage (21 holes, in PBEsol); by 0.03 eV on average and 0.10 at most with a thicker slab (9 holes, in PBEsol); by 0.01 eV on average and 0.08 at most with a finer k-mesh (15 holes, in PBEsol); by 0.03 eV on average and 0.13 at most with a cutoff of 600 eV and exact projectors (9 holes, in r²SCAN). Between our thin slabs of one compound, the distance of the substrate's own lines from each other varies by up to about 0.4 eV (0.7 in SrTiO₃). No shift of a surface species from a free molecule was checked against measurements, and such a one also has the error of the face's vacuum level. The lines are for this coverage, and include the field of the species in the other cells. In three PBEsol tests outside metals, a quarter of the coverage moved a line by 0.14 to 0.37 eV, or 14 to 27% of the species' change to the vacuum level. A line also depends on its structure: bonds 0.02 Å shorter moved one molecule's Hf 4f by 0.22 eV.", "substrate": {"about": "Its own lines are of a hole on one atom near the clean slab's middle, which is only 5 Å under its outermost atoms, moved by their initial-state shifts to the mean of that element's atoms there.", "binding_energy_eV": {"Si 2p3/2": {"r²SCAN": 105.23, "HSE06": 105.27, "PBEsol": 105.11}, "N 1s": {"r²SCAN": 401.02, "HSE06": 401.07, "PBEsol": 401.17}}, "standard_deviation_of_those_atoms'_levels_in_r²SCAN_eV": {"Si": 0.29, "N": 0.36}, "electronic_permittivity_in_the_slab's_middle_in_r²SCAN": 4.1, "change_of_the_vacuum_level_from_the_clean_face's_in_r²SCAN_eV": 0.04}, "lines": [{"line": "O 1s", "atom": "O1", "which_is": "O in iPrOH (which has no bond to the surface), bonded to H and C", "atoms_like_it_with_itself": 1, "bond_lengths_ang": {"H": [0.99], "C": [1.43]}, "hydrogen_bonds": ["donated to N, 1.92 Å from the H"], "height_over_the_clean_face's_outermost_heavy_atom_ang": -0.3, "binding_energy_eV": {"r²SCAN": 536.2, "HSE06": 536.19, "PBEsol": 536.21}, "shifts": [{"from": "free iPrOH's O bonded to H and C", "eV": {"r²SCAN": -2.29, "HSE06": -2.3, "PBEsol": -2.35}, "initial-state_part_in_r²SCAN_eV": -0.63, "final-state_part_in_r²SCAN_eV": -1.66}], "in_r²SCAN": {"bader_charge_without_and_with_the_hole_e": [-1.23, -0.77], "species'_gain_of_bader_electrons_with_the_hole": 0.13, "correction_for_the_hole's_images_already_included_eV": 2.62}}, {"line": "C 1s", "atom": "C2", "which_is": "C in iPrOH (which has no bond to the surface), bonded to H, O and 2 C", "atoms_like_it_with_itself": 1, "bond_lengths_ang": {"H": [1.1], "O": [1.43], "C": [1.52, 1.52]}, "height_over_the_clean_face's_outermost_heavy_atom_ang": 1.1, "binding_energy_eV": {"r²SCAN": 290.78, "HSE06": 290.83, "PBEsol": 290.78}, "shifts": [{"from": "free iPrOH's C bonded to H, O and 2 C", "eV": {"r²SCAN": -1.47, "HSE06": -1.47, "PBEsol": -1.52}, "initial-state_part_in_r²SCAN_eV": -0.33, "final-state_part_in_r²SCAN_eV": -1.14}], "in_r²SCAN": {"bader_charge_without_and_with_the_hole_e": [0.55, -0.55], "species'_gain_of_bader_electrons_with_the_hole": 0.08, "correction_for_the_hole's_images_already_included_eV": 2.78}}, {"line": "C 1s", "atom": "C3", "which_is": "C in iPrOH (which has no bond to the surface), bonded to 3 H and C", "atoms_like_it_with_itself": 2, "bond_lengths_ang": {"H": [1.09, 1.09, 1.09], "C": [1.52]}, "height_over_the_clean_face's_outermost_heavy_atom_ang": 1.3, "binding_energy_eV": {"r²SCAN": 289.17, "HSE06": 289.2, "PBEsol": 289.13}, "shifts": [{"from": "free iPrOH's C bonded to 3 H and C (the mean of 2 such atoms, at 290.64 eV in r²SCAN, which lie from 290.56 to 290.73)", "eV": {"r²SCAN": -1.47, "HSE06": -1.46, "PBEsol": -1.54}, "initial-state_part_in_r²SCAN_eV": -0.32, "final-state_part_in_r²SCAN_eV": -1.15}], "in_r²SCAN": {"bader_charge_without_and_with_the_hole_e": [0.04, -1.1], "species'_gain_of_bader_electrons_with_the_hole": 0.07, "range_of_the_like_atoms'_initial-state_shifts_from_this_one_eV": [0.0, 0.1], "correction_for_the_hole's_images_already_included_eV": 2.8}}], "agreement_of_the_functionals": {"shifts_whose_sign_they_agree_on": 3, "shifts_whose_sign_they_disagree_on": 0, "their_mean_span": "0.07 eV, or 4% of the shifts' mean size"}, "structure": {"about": "In Å, with z along the outward normal. The atoms with lines are numbered, and the rest of the species and the slab's nearest atoms follow.", "cell_ang": [[10.728, 0.0, 0.0], [0.593, 10.854, 0.0], [0.0, 0.0, 22.0]], "atoms": ["O1 0.00 0.00 0.00", "C2 -0.15 0.29 1.39", "C3 -0.50 1.76 1.59", "C 1.15 -0.09 2.08", "H 0.30 2.40 1.22", "H -1.41 2.00 1.03", "H -0.67 1.99 2.65", "H -0.96 -0.33 1.80", "H 1.36 -1.15 1.94", "H 1.98 0.48 1.67", "H 1.09 0.11 3.15", "H -0.92 -0.03 -0.36", "N -2.80 -0.33 -0.61", "H 1.82 1.53 -0.44", "H -3.24 0.58 -0.53", "H -3.49 2.84 0.10", "H -3.11 -0.92 0.16", "H 0.58 -1.23 -2.03", "H 3.09 2.27 0.31", "H 0.84 -2.37 -0.31", "H 2.36 -1.73 -0.48", "N 2.53 2.24 -0.54", "H 1.32 3.79 -1.08", "Si -2.97 -1.07 -2.18", "N 1.78 -2.55 -0.63", "N -3.58 3.49 -0.66", "N -2.14 0.02 -3.28", "N 0.20 -1.53 -2.93", "N -2.20 -2.63 -1.96", "Si -0.51 -0.23 -3.73", "N -1.40 2.66 -2.40", "N 0.58 0.96 -3.31", "Si -2.29 4.04 -1.70", "N 0.83 3.95 -1.95"]}, "run_times": ["the ground state of a slab in VASP, in PBEsol and then r²SCAN and then HSE06, with its answer to a field (117 atoms): 543 s on 16 vCPUs (AMD EPYC).", "a core hole of a slab in VASP, in PBEsol and then r²SCAN and then HSE06, 3 runs (117 atoms): 310 to 464 s each on 16 vCPUs (AMD EPYC, Intel Xeon)."]}